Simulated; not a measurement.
{"material": "amorphous Sn₄₁Zn₃₉Ga₂₀ oxide", "nominal_atomic_percent": {"Ga": 7.97, "O": 60.16, "Sn": 16.33, "Zn": 15.54}, "how_its_cells_were_made": "The learned potential PET-MAD-S 1.6 cooled 6 melts of about 100 atoms (starting temperature 3300 to 3800 K) at 72 to 83 K/ps, with its pressure corrected to DFT's, to 45% of their starting temperature, and then to 300 K in a few ps. VASP, in r²SCAN+rVV10 without spin, then relaxed each glass's atoms and volume at 0 K. Springs kept the hot anions from pairing. So fast a quench leaves more disorder than a real glass has, and the composition may really crystallise or unmix.", "cell": "Number 1 of 5. One cell's values scatter about the glass's.", "atoms_in_the_cell": {"Ga": 8, "O": 59, "Sn": 16, "Zn": 15}, "structure": {"method": "A learned potential's quench, last relaxed in r²SCAN+rVV10 by our DFT code.", "cubic_cell_side_angstrom": 10.664, "positions_angstrom": {"Ga": [[2.83, 8.82, 8.5], [4.63, 10.45, 2.33], [5.05, 5.35, 2.26], [5.1, 3.72, 4.75], [0.45, 2.46, 5.75], [4.21, 9.19, 5.73], [10.27, 0.61, 0.28], [0.69, 3.71, 0.33]], "O": [[7.68, 4.8, 1.85], [1.75, 3.09, 1.79], [1.2, 6.02, 0.84], [0.2, 2.1, 10.02], [7.17, 5.19, 9.62], [4.9, 0.17, 4.17], [4.19, 6.49, 10.16], [4.67, 7.68, 4.7], [3.94, 3.19, 3.43], [0.61, 10.23, 9.77], [6.17, 9.77, 1.34], [9.8, 3.42, 1.33], [9.47, 2.13, 4.62], [5.37, 10.21, 6.77], [4.98, 1.29, 1.04], [7.48, 1.85, 7.03], [2.91, 0.62, 2.34], [8.71, 8.17, 2.1], [2.18, 5.28, 7.84], [6.69, 2.7, 4.63], [2.95, 1.5, 9.87], [10.46, 0.41, 2.12], [8.62, 10.58, 0.01], [3.63, 8.0, 7.08], [3.96, 8.68, 2.06], [2.4, 4.03, 10.13], [2.61, 9.35, 4.65], [3.96, 9.23, 9.87], [1.66, 6.72, 4.79], [7.46, 2.61, 10.32], [4.88, 4.05, 0.99], [4.48, 2.34, 6.02], [1.48, 7.67, 8.98], [1.55, 1.19, 4.74], [10.19, 4.75, 9.71], [8.76, 4.72, 4.37], [3.31, 5.84, 2.7], [7.8, 10.51, 5.19], [9.65, 7.64, 10.37], [1.09, 4.02, 4.78], [1.86, 2.57, 7.25], [1.32, 8.51, 2.37], [6.27, 0.47, 9.3], [2.29, 10.32, 7.57], [10.47, 9.84, 4.48], [6.91, 4.89, 6.62], [7.61, 7.29, 4.68], [10.62, 0.94, 7.02], [7.82, 1.38, 2.44], [8.84, 9.19, 7.72], [5.93, 5.22, 3.9], [6.06, 6.83, 1.74], [6.63, 7.64, 7.08], [10.07, 6.24, 2.98], [10.03, 6.52, 6.54], [9.93, 3.66, 6.75], [6.66, 8.18, 9.79], [4.22, 5.04, 5.99], [4.91, 3.45, 8.7]], "Sn": [[6.99, 0.9, 0.62], [3.49, 3.66, 7.38], [5.99, 6.4, 5.61], [6.13, 0.97, 5.58], [8.15, 3.51, 5.87], [8.5, 4.26, 0.07], [5.12, 8.11, 0.46], [10.58, 5.63, 4.82], [2.92, 7.62, 3.45], [1.33, 1.14, 8.63], [10.59, 7.42, 1.44], [3.44, 2.63, 0.88], [7.9, 6.47, 2.91], [2.26, 6.01, 9.82], [9.02, 0.37, 3.69], [1.36, 10.4, 3.2]], "Zn": [[6.58, 9.44, 8.21], [8.11, 8.71, 0.32], [1.1, 10.25, 6.0], [5.31, 4.85, 9.97], [8.59, 7.92, 6.26], [10.34, 8.71, 8.94], [10.49, 5.13, 7.89], [8.82, 0.31, 6.97], [7.11, 6.65, 8.57], [4.44, 0.41, 9.71], [2.27, 4.25, 3.27], [3.37, 1.57, 4.31], [6.51, 2.36, 8.63], [8.7, 3.29, 2.92], [2.69, 6.48, 6.39]]}}, "density": {"method": "The volume that VASP's r²SCAN+rVV10 gave after the learned potential's quench.", "known_error": "It was 4% from the measured density (root mean square) in 45 oxide glasses and dense films.", "g_per_cm3": 6.0}, "thermal_conductivity": {"method": "Calculated by the harmonic theory of Allen and Feldman, in r²SCAN+rVV10 without spin, by our plane-wave PAW DFT code. That relaxed the cell's atoms again at its volume, to 0.003 eV/Å, and found its force constants by perturbation theory, at 500 eV and Γ. They were interpolated to 4×4×4 wavevectors, with the long-ranged forces of the Born charges. A mode's diffusivity sums its couplings to the others by the heat flux, and we gave that sum's delta function a Gaussian's standard deviation of 1.1 meV, which is four spacings of the lower half of the modes. The modes have Bose–Einstein statistics, and the structure is frozen at every temperature. Anharmonicity, the long free paths of sound waves, any electrons' heat and a film's interfaces are left out.", "known_error": "It usually reads low, and it failed its check on films. For about 55 bulk oxide glasses at room temperature, it gave a median 0.8 of the measured value, and 0.65 to 1.1 for eight in ten. About a quarter of those were measured as diffusivities, which we multiplied by our own heat capacities. For 19 oxide and nitride films the median was 0.8 too, but that range was 0.5 to 1.6, and it predicted the changes between one laboratory's films no better than assuming none. In–Zn and In–Ga–Zn oxides read 0.45 to 0.75, and no oxide of Hf or Zr could be checked. Other temperatures are nearly unchecked, and the cold values can be much lower still, as Si₃N₄'s was at 100 K.", "at_300_k_w_per_m_k": 0.799, "along_x_y_and_z_at_300_k_w_per_m_k": [0.865, 0.775, 0.756], "by_temperature_w_per_m_k": {"100 K": 0.446, "150 K": 0.586, "200 K": 0.683, "250 K": 0.751, "300 K": 0.799, "400 K": 0.858, "500 K": 0.891, "600 K": 0.91}}, "dielectric_response": {"method": "Perturbation theory in r²SCAN+rVV10 by our DFT code, on a shifted 2×2×2 mesh, with the ions' part from the harmonic modes at Γ. One soft mode can dominate that part in a cell.", "known_error": "These weren't themselves checked against measurements. In 356 oxide cells both constants were a median 2% above those of a method in VASP, whose static constant erred by about 25% against measured oxides. That one was 1.6 to 1.8 times too high for five of nine films with much La or Zr, and only 0.4 to 0.6 of the four highest measured constants, those of Nb₂O₅, SrTa₂O₆, LaLuO₃ and a bismuth borate.", "electronic_dielectric_constant": 4.07, "static_dielectric_constant": 13.8, "mean_born_charges_e": {"Ga": 3.03, "O": -2.04, "Sn": 4.0, "Zn": 2.15}}, "notes_on_the_results": {"remarks": ["One melt gave no relaxation. The relaxation stalled."]}, "run_times": ["r²SCAN+rVV10 relaxation, perturbation theory with a field and Allen–Feldman sums in our DFT code (98 atoms): 541 s on 16 vCPUs (AMD EPYC)."]}